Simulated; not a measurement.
{"formula": "V2O3F", "space_group": "Cmcm", "property": "effective masses", "method": {"name": "r²SCAN+U without spin–orbit coupling or phonons, as the bare bands' conductivity masses, averaged over each edge's carriers at 300 K", "program": "The DFT code and BoltzTraP2 26.3.1", "known_error": "We have no test on magnets, whose masses depend strongly on the functional and the U."}, "notes": ["A carrier's mass is the harmonic mean over directions.", "The distance to the next band is the least at one k-point, among the states within 0.1 eV of the edge.", "A density-of-states mass is that of one band with both spins which would hold as many carriers.", "The moments are held in their order, which a real crystal may have lost at 300 K. Another order, even of nearly the same energy, can halve or double a heavy mass.", "These masses can depend strongly on the U, and with the same U two codes differed by a quarter in one of our tests. Real carriers in such a crystal may hop as small polarons, which are left out.", "Coordinates of k are in the reciprocal axes of the conventional cell.", "The remaining notes are on the crystal's structure and ground state.", "In our tests on oxides, the gap in r²SCAN with a U missed measured ones by 0.5 eV on average, and was about as often too wide as too narrow.", "r²SCAN+U can choose the wrong magnetic order, or give one to a crystal that really has none."], "caution": "Some of these results are doubtful; see the notes after them.", "values": {"electron_mass_mₑ": 1.8, "electron_masses_by_direction_mₑ": {"along c": 1.7, "along a": 1.8, "along b": 2.1}, "electron_density_of_states_mass_mₑ": 1.6, "effective_density_of_conduction_states_at_300_K_per_cm3": 5.3e+19, "conduction_bottom_at": "near k = (0.38, 0, 0)", "distance_to_the_next_conduction_band_of_its_spin_eV": 0.11, "distance_to_the_conduction_bottom_of_the_other_spin_eV": 1.22, "hole_mass_mₑ": 2.5, "hole_masses_by_direction_mₑ": {"along b": 1.5, "along a": 2.5, "along c": 7.4}, "hole_density_of_states_mass_mₑ": 1.7, "effective_density_of_valence_states_at_300_K_per_cm3": 5.4e+19, "valence_top_at": "zone-boundary point k = (0, 1, 0)", "distance_to_the_next_valence_band_of_its_spin_eV": 0.0, "distance_to_the_valence_top_of_the_other_spin_eV": 1.9}, "structure": {"cell": {"a": 6.283, "b": 6.788, "c": 11.882}, "sites": [["V", "4a", 0, 0, 0], ["V", "4c", 0, 0.0049, 0.25], ["V", "8f", 0, 0.4526, 0.1249], ["O", "8e", 0.3062, 0, 0], ["O", "8f", 0, 0.196, 0.1257], ["O", "8g", 0.1939, 0.4972, 0.25], ["F", "8f", 0, 0.1978, 0.624]], "relaxed_in": "r²SCAN+U (U = 1 eV on V)", "starting_structure": "a calculated one from the Materials Project"}, "ground_state": {"method": "r²SCAN+U", "program": "dft", "energy_above_hull_meV_per_atom": 3, "magnetic_order": "ferromagnetic"}, "notes_on_the_results": {"notes": ["The gap of these bands, 0.57 eV, is well under HSE06's, 1.99, but HSE06 can overstate the gaps of such compounds, so either may be the nearer.", "The real crystal may be a metal, without these band edges."]}, "run_times": {"this_property": ["r²SCAN+U single point with band energies, 7 runs (24 atoms, 144 k-points, spin-polarised): from 19 s (bands at 1 k-point) to 73 s (bands at 320 k-points) on 16 vCPUs (AMD EPYC), summing to 5.2 min.", "BoltzTraP2, band interpolation and Boltzmann transport (24 atoms, 13 bands, 480 irreducible k-points): 30 s on 4 vCPUs (AMD EPYC).", "Together these used 85 vCPU-minutes."]}}